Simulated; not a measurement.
{"formula": "Ti6CuSb2", "space_group": "P-62m", "property": "electric field gradients and quadrupole couplings", "method": {"name": "r²SCAN", "program": "dft", "known_error": "In our tests on 74 crystals, none a known magnet or with a U, 83 quadrupole couplings lay typically 10% from the measured ones, but small ones can be far off, and in four salts with nearly degenerate d orbitals Fe's Mössbauer splittings were mostly 1.6 to 3 times too large."}, "notes": ["The gradients are for atoms at rest. Vzz is the tensor's principal value of largest size. A coupling is the size of eQVzz/h, for the isotope's tabulated quadrupole moment Q (Stone, IAEA, INDC(NDS)-0833, 2021). A site's number counts its element's sites in the structure's order.", "Spin–orbit coupling is left out, which can move the gradients at and beside Sb. In our tests it moved some heavy elements' by next to nothing, and Bi's in Bi₂Se₃ by over half."], "caution": "Some of these results are doubtful; see the notes after them.", "structure": {"cell": {"a": 7.195, "c": 3.543}, "sites": [["Ti", "3f", 0.3951, 0, 0], ["Ti", "3g", 0.7608, 0, 0.5], ["Cu", "1a", 0, 0, 0], ["Sb", "2d", "1/3", "2/3", 0.5]], "relaxed_in": "r²SCAN", "starting_structure": "a calculated one from the Open Quantum Materials Database"}, "values": {"sites": {"Ti1": {"Vzz_1e21_V_per_m2": -3.12, "asymmetry": 0.9, "isotope": "49Ti", "quadrupole_coupling_size_MHz": 18.7, "highest_NQR_line_MHz": 3.65}, "Ti2": {"Vzz_1e21_V_per_m2": 1.24, "asymmetry": 0.41, "isotope": "49Ti", "quadrupole_coupling_size_MHz": 7.42, "highest_NQR_line_MHz": 1.56}, "Cu": {"Vzz_1e21_V_per_m2": 0.55, "asymmetry": 0.14, "Vzz_axis": "along c", "isotope": "63Cu", "quadrupole_coupling_size_MHz": 2.92, "highest_NQR_line_MHz": 1.47}, "Sb": {"Vzz_1e21_V_per_m2": 6.32, "asymmetry": 0.0, "isotope": "121Sb", "quadrupole_coupling_size_MHz": 83.0, "highest_NQR_line_MHz": 24.9}}}, "ground_state": {"method": "r²SCAN", "program": "dft", "energy_above_hull_meV_per_atom": 22, "magnetic_order": "antiferromagnetic", "kind_of_order_is_decided_in_this_method": false}, "notes_on_the_results": {"notes": ["By Löwdin's projections, Cu's d orbitals hold 9.53 electrons, and dxy + dx²−y² − (dxz + dyz)/2 − dz² is +0.04, with z along the axis of Vzz. These counts move charge from anions to cations, so they compare only between sites with like neighbours, and to about 0.03 electron. A positive imbalance makes Vzz more positive, but uneven p orbitals, which aren't counted, often outweigh it.", "At Ti1, Ti2 and Sb, a coarser mesh of k-points may change the gradient by up to a quarter, or by 0.04 × 10²¹ V/m² where it is small.", "The gradients are those of the magnetic state, whose order, uneven filling of the orbitals or slight distortion can give a site a gradient or an asymmetry that the structure's symmetry forbids. Where it makes a site's atoms differ, the largest is given. Vzz runs from +1.18 to +1.24 at Ti2. An NQR line leaves out the hyperfine field of that order, which would split it.", "Where the asymmetry is near 1, Vzz's sign and axis say little.", "The remaining notes are on the crystal's structure and ground state.", "The magnetic order is undecided, since the lowest states are too close to rank with confidence. Only some starts reach its moments, and DFT often gives such a metal moments that the real one lacks, so this one's may not be real."]}, "run_times": {"this_property": ["r²SCAN single point with electric field gradients, 2 runs (18 atoms, spin-polarised): 1.9 min (300 k-points) and 4.1 min (600 k-points) on 16 vCPUs (AMD EPYC).", "r²SCAN single point (18 atoms, 512 k-points, spin-polarised): 4.1 min on 16 vCPUs (AMD EPYC).", "Together these used 2.7 vCPU-hours."]}}